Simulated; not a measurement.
{"formula": "Pd2Si", "space_group": "P-62m", "property": "dilute substitutional solute", "of": {"solute": "Sc"}, "method": {"name": "r²SCAN supercell, relaxed in a fixed cell and corrected for its strain", "program": "dft", "known_error": "In pure non-magnetic metals, plain r²SCAN missed 22 measured heats of solution by 0.13 eV on average and up to 0.5, 32 changes of volume by 0.6 Å³ and up to 3.8, with transition metals' the worst, and 18 bindings with a vacancy by 0.07 eV and up to 0.2, and all three heats at saturation were 0.3 to 0.7 eV too high; no compound was checked."}, "notes": ["One atom of Sc took the place of one of Pd or Si in a supercell of 54 atoms that repeats every 9.5 Å, and the atoms were relaxed in the fixed cell. Each of four unlike sites was calculated.", "An element's sites are numbered in the order in which the structure lists them."], "values": {"replaces": "Pd", "site": ["Pd", "3f", 0.3937, 0, 0], "heat_of_solution_from_its_element_eV": -1.78, "chemical_potential_of_the_replaced_atom_for_that_heat_from_its_element_eV": -1.02, "heat_of_solution_at_saturation_eV": 0.34, "change_of_volume_Å3_per_solute_atom": 6.4}, "structure": {"cell": {"a": 6.463, "c": 3.51}, "sites": [["Pd", "3f", 0.3937, 0, 0], ["Pd", "3g", 0.7355, 0, 0.5], ["Si", "1a", 0, 0, 0], ["Si", "2d", "1/3", "2/3", 0.5]], "relaxed_in": "r²SCAN", "starting_structure": "a measured one from the Crystallography Open Database"}, "ground_state": {"method": "r²SCAN", "program": "dft", "energy_above_hull_meV_per_atom": 0, "magnetic_order": "none"}, "notes_on_the_results": {"notes": ["Its heat of solution on Pd1 is −1.78 eV, counted from hcp Sc (space group P6_3/mmc, ferromagnetic in r²SCAN, unlike the real metal; the moments lower that metal by about 40 meV per Sc atom), so dissolving it gives off heat. That is for the growth of the host that favours the solute most, with a chemical potential, counted from the element at 0 K, of −1.02 eV for Pd, in equilibrium with elemental Si. The heat would be −1.68 eV on Si2, −0.17 eV on Si1 and −0.11 eV on Pd2, in the growth that favours each. So those differences needn't be site preferences. The Sc prefers the site of Pd1 to that of Si2 by 1.38 eV where the host is grown poorest in Pd, and the site of Si2 to that of Pd1 by 0.54 eV where it is poorest in Si. At saturation the heat on Pd1 is 0.34 eV, with chemical potentials, counted from the elements at 0 K, of −2.12 eV for Sc and −1.02 eV for Pd, in equilibrium with solid Sc₅Pd₉Si₇ (structure by analogy). That heat depends on how stable solid Sc₅Pd₉Si₇ really is, for which only a predicted structure was used. The higher the heat at saturation, the less dissolves.", "With the Sc on Pd1, relaxing moves the nearest atoms: 5 Si by 0.19 Å outwards on average; 6 Pd by between 0.07 Å inwards and 0.10 Å outwards. The Sc ends 0.14 Å off the site, and as nearest neighbours has 10 Pd at 2.77 to 3.30 Å and 5 Si at 2.81 to 2.86 Å. By the cell's stress and the host's bulk modulus, each atom of Sc would swell the crystal by 6.4 Å³, or 45% of a mean atom's volume. For the fixed cell's strain, 0.02 eV has been taken off its energy there. The Sc has next to no moment.", "On Si2 the Sc would change the volume by +9.0 Å³, and has 9 Pd at 2.57 to 2.81 Å. On Si1 it would change the volume by +10.1 Å³, and has 9 Pd at 2.57 to 2.62 Å. On Pd2 it would change the volume by +9.3 Å³, and has 4 Si at 2.67 Å and 8 Pd at 2.74 to 2.97 Å.", "No site between the atoms was calculated. Each cell was relaxed again after the Sc had been pushed 0.3 Å off its place, so that no symmetry could hold it. That gained no more than 0.02 eV. A lower form may still have been missed. Zero-point motion and the entropy of vibrations are left out."]}, "run_times": {"this_property": ["Choice of a supercell: 2 s on 16 vCPUs (AMD EPYC).", "r²SCAN single point, 3 runs (9 atoms, 1,458 k-points): 24 to 33 s each on 4 vCPUs, summing to 87 s.", "r²SCAN single point, 8 runs (54 atoms): from 48 s (3×3×3 k-mesh, spin-polarised) to 4.2 min (243 k-points) on 16 vCPUs (AMD EPYC), summing to 18 min.", "r²SCAN relaxation in a fixed cell, 12 runs (54 atoms, 3×3×3 k-mesh): from 40 s (4 steps) to 1.8 min (5 steps) on 16 vCPUs (AMD EPYC), summing to 15 min.", "Together these used 8.9 vCPU-hours.", "Its runs, timed or not, include those on the perfect crystal, but not any shared ones behind its elements' energies and its competing phases."]}}